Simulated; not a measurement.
{"material": "amorphous Si₆₀K₂₁Ca₁₉ oxide", "nominal_atomic_percent": {"Ca": 7.62, "K": 8.42, "O": 59.92, "Si": 24.05}, "how_its_cells_were_made": "The learned potential PET-MAD-S 1.6 cooled 6 melts of about 99 atoms (starting temperature 3400 to 4200 K) at 75 to 92 K/ps, with its pressure corrected to DFT's, to 45% of their starting temperature, and then to 300 K in a few ps. VASP, in r²SCAN+rVV10 without spin, then relaxed each glass's atoms and volume at 0 K. Springs kept the hot anions from pairing. So fast a quench leaves more disorder than a real glass has, and the composition may really crystallise or unmix.", "cell": "Number 6 of 6. One cell's values scatter about the glass's.", "atoms_in_the_cell": {"Ca": 7, "K": 8, "O": 59, "Si": 24}, "structure": {"method": "A learned potential's quench, last relaxed in r²SCAN+rVV10 by our DFT code.", "cubic_cell_side_angstrom": 11.77, "positions_angstrom": {"Ca": [[9.92, 10.77, 7.33], [10.11, 5.9, 3.28], [2.12, 10.11, 8.64], [2.28, 0.62, 11.23], [5.76, 7.49, 4.9], [2.73, 10.54, 3.22], [2.55, 7.16, 2.78]], "K": [[7.27, 1.84, 6.62], [11.34, 8.45, 0.67], [5.23, 6.97, 9.7], [11.31, 2.02, 4.26], [5.58, 11.07, 9.74], [8.53, 7.26, 6.82], [4.83, 4.26, 2.56], [11.19, 9.53, 4.56]], "O": [[5.44, 10.58, 2.62], [3.97, 1.37, 10.03], [6.15, 8.04, 7.15], [8.73, 10.32, 3.09], [2.66, 5.34, 1.43], [7.58, 2.54, 1.21], [0.33, 6.2, 2.22], [4.92, 5.4, 4.91], [1.87, 8.63, 4.38], [2.27, 9.05, 1.47], [7.01, 0.21, 4.32], [2.8, 3.83, 5.6], [1.2, 0.24, 9.3], [10.41, 3.85, 10.47], [9.45, 11.68, 5.28], [0.28, 3.97, 6.26], [5.22, 1.46, 2.81], [10.28, 5.82, 5.51], [3.92, 8.61, 6.01], [4.71, 8.07, 2.94], [8.03, 11.66, 8.4], [4.24, 2.63, 0.52], [2.82, 11.32, 6.68], [4.82, 1.48, 6.74], [9.6, 7.93, 2.42], [10.63, 8.61, 7.7], [1.45, 8.35, 7.01], [2.98, 7.69, 11.07], [0.09, 6.19, 7.66], [10.31, 0.26, 9.55], [2.58, 6.41, 5.55], [9.23, 3.84, 2.93], [1.37, 1.69, 6.26], [5.88, 0.62, 0.47], [0.43, 3.92, 0.76], [0.2, 1.81, 11.0], [4.17, 4.05, 9.9], [4.12, 9.04, 8.65], [10.13, 2.34, 0.93], [4.08, 5.18, 7.46], [4.39, 11.56, 4.68], [9.05, 1.17, 2.97], [11.37, 2.37, 8.52], [9.95, 4.49, 7.82], [2.45, 5.85, 9.34], [2.16, 3.49, 8.14], [6.27, 2.69, 10.67], [5.32, 10.61, 6.93], [8.81, 2.39, 8.95], [0.8, 6.23, 11.41], [8.13, 0.81, 10.96], [4.78, 9.15, 0.49], [2.73, 10.27, 10.87], [1.24, 11.61, 4.44], [7.79, 8.12, 4.34], [0.26, 11.07, 6.88], [7.08, 8.69, 1.8], [3.29, 0.3, 1.46], [0.85, 7.96, 9.45]], "Si": [[4.58, 1.2, 1.32], [8.6, 11.7, 3.95], [3.15, 9.13, 0.12], [3.21, 4.58, 8.7], [4.37, 0.05, 6.34], [8.97, 2.55, 2.08], [1.37, 0.06, 6.02], [11.16, 3.05, 11.7], [11.03, 5.15, 6.72], [4.62, 2.65, 10.64], [1.77, 6.91, 10.33], [1.68, 3.2, 6.6], [2.42, 8.03, 5.74], [10.13, 3.34, 8.94], [8.31, 8.71, 2.94], [11.71, 1.11, 9.5], [4.92, 9.06, 7.28], [5.58, 0.08, 3.62], [8.74, 0.81, 9.45], [1.11, 5.39, 1.07], [0.19, 7.78, 7.92], [3.67, 5.19, 5.85], [5.51, 9.07, 1.96], [7.01, 1.69, 11.72]]}}, "density": {"method": "The volume that VASP's r²SCAN+rVV10 gave after the learned potential's quench.", "known_error": "It was 4% from the measured density (root mean square) in 45 oxide glasses and dense films.", "caution": "Some of these results are doubtful; see the notes after them.", "g_per_cm3": 2.25, "notes_on_the_results": {"caution": ["In this cell, 8.3% of the volume lies over 2.2 Å from any atom, where another cell of this glass has 1%. Such holes can put the density, the conductivity and the dielectric constants far under a dense film's."]}}, "thermal_conductivity": {"method": "Calculated by the harmonic theory of Allen and Feldman, in r²SCAN+rVV10 without spin, by our plane-wave PAW DFT code. That relaxed the cell's atoms again at its volume, to 0.003 eV/Å, and found its force constants by perturbation theory, at 500 eV and Γ. They were interpolated to 4×4×4 wavevectors, with the long-ranged forces of the Born charges. A mode's diffusivity sums its couplings to the others by the heat flux, and we gave that sum's delta function a Gaussian's standard deviation of 1.3 meV, which is four spacings of the lower half of the modes. The modes have Bose–Einstein statistics, and the structure is frozen at every temperature. Anharmonicity, the long free paths of sound waves, any electrons' heat and a film's interfaces are left out.", "known_error": "It usually reads low, and it failed its check on films. For about 55 bulk oxide glasses at room temperature, it gave a median 0.8 of the measured value, and 0.65 to 1.1 for eight in ten. About a quarter of those were measured as diffusivities, which we multiplied by our own heat capacities. For 19 oxide and nitride films the median was 0.8 too, but that range was 0.5 to 1.6, and it predicted the changes between one laboratory's films no better than assuming none. In–Zn and In–Ga–Zn oxides read 0.45 to 0.75, and no oxide of Hf or Zr could be checked. Other temperatures are nearly unchecked, and the cold values can be much lower still, as Si₃N₄'s was at 100 K.", "at_300_k_w_per_m_k": 0.625, "along_x_y_and_z_at_300_k_w_per_m_k": [0.574, 0.641, 0.66], "by_temperature_w_per_m_k": {"100 K": 0.363, "150 K": 0.471, "200 K": 0.541, "250 K": 0.589, "300 K": 0.625, "400 K": 0.675, "500 K": 0.707, "600 K": 0.728}}, "dielectric_response": {"method": "Perturbation theory in r²SCAN+rVV10 by our DFT code, on a shifted 2×2×2 mesh, with the ions' part from the harmonic modes at Γ. One soft mode can dominate that part in a cell.", "known_error": "These weren't themselves checked against measurements. In 356 oxide cells both constants were a median 2% above those of a method in VASP, whose static constant erred by about 25% against measured oxides. That one was 1.6 to 1.8 times too high for five of nine films with much La or Zr, and only 0.4 to 0.6 of the four highest measured constants, those of Nb₂O₅, SrTa₂O₆, LaLuO₃ and a bismuth borate.", "electronic_dielectric_constant": 2.21, "static_dielectric_constant": 5.65, "mean_born_charges_e": {"Ca": 2.21, "K": 1.16, "O": -1.65, "Si": 3.02}}, "run_times": ["r²SCAN+rVV10 relaxation, perturbation theory with a field and Allen–Feldman sums in our DFT code (98 atoms): 497 s on 16 vCPUs (AMD EPYC)."]}